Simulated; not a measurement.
{"title": "Infrared bands before and after a step. Ligand exchange on a hydrogen-ended face, on Si(111), with one H on each top Si atom: HfCl₄ binds at Si–H and loses Cl as HCl", "sort": "ligand exchange on a hydrogen-ended face", "process": "Steps of this sort occur in a precursor's half-cycle of atomic layer deposition. These molecules and this surface are one of many combinations that were calculated for comparison, and need not be a working process.", "equation": "Si–H* + HfCl₄ → Si–HfCl₃* + HCl", "notation": "A star marks what is bound to the surface.", "surface": "Si(111), with one H on each top Si atom", "molecules": ["HfCl₄, hafnium tetrachloride", "HCl, hydrogen chloride"], "series": [{"series": "on several surfaces: HfCl₄ binds at X–H and loses Cl as HCl", "what_changes": "the surface", "here": "Si(111), with one H on each top Si atom"}, {"series": "on Si(111), with one H on each top Si atom: MCl₄ binds at Si–H and loses Cl as HCl", "what_changes": "the central atom M", "here": "Hf"}, {"series": "on Si(111), with one H on each top Si atom: HfL₄ binds at Si–H and loses L as HL", "what_changes": "the ligand L", "here": "Cl"}], "method": {"structures": "The slab was cut from the bulk crystal, with 3 bilayers and an H-capped back. The lowest bilayer and its H are held. The cell has r²SCAN+rVV10's own lattice constants. A learned potential (or in a few steps a rule) proposed the step's product, and r²SCAN+rVV10 in our DFT code relaxed it and the surface before the step. Lower forms may exist. The periodic cell is 11.53 by 11.53 Å at 120°, with about 10 Å of vacuum along z. For this record each method relaxed all but the 27 held atoms again, in that same cell, by our quasi-Newton optimiser on VASP's forces, to 0.015 eV/Å unless a doubt says otherwise.", "dft": "Plane-wave PAW DFT in VASP 6.6.1, with a cutoff of 520 eV, a 2×2 mesh of k-points shifted from Γ by 0.5 and 0.5 of a step, Gaussian smearing of 0.01 eV, a dipole correction, and no spin unless a note says so. A value is r²SCAN+rVV10's unless it names another method.", "vibrations": "Each method's force constants are from central differences of its forces, at ±0.03 Å, or ±0.015 Å for an H on C, N, O, F or another H. Only the atoms whose positions are listed move: the added and the reacting groups, some other groups whose bond to H the step stretches, shortens or turns, and some of the atoms that hold them. The others are held in place, and atoms that a translation of the slab relates share their constants.", "bands": "A band gathers nearby modes with one assignment, and gives their summed intensity and their mean wavenumber, weighted by the intensities of r²SCAN+rVV10's modes. Another method's modes, and those with every moving H replaced by D, are matched by overlap, and left out where that is poor. Modes under 300 cm⁻¹ aren't given, nor the slab's own, nor most that are dark because like groups move out of phase. A band's coupling is the kinetic energy that the held neighbours would have as free masses, as a share of its own. It's stated from 4%, where the band is less sure, and the band is left out from 8%, or from 30% for a ligand's own motion. Some that are given still lie among the slab's own phonons, and would mix with them.", "assignments": "Our code makes the assignments, by each bond's share of the potential energy and the bends' kinetic energies. Shares are rough for bends, and for bonds in a ring or a bridge, so a name with a share under half is unsure too. “On” lists a group's bonded neighbours, and a dash says nothing of a bond's order. Symmetric and antisymmetric compare a bridge's bonds to like atoms, and otherwise the like bonds of the atom that is named first. A force constant is the Cartesian one between the bond's two atoms, along the bond, and not a valence one.", "intensities": "An intensity is the usual double-harmonic one, per mole of cells, for only the named directions of the field. The normal one is from the slope of the whole cell's dipole, so it includes the slab's screening, and is that for a field in the vacuum. That slope is found from the forces in fields of ±0.1 V/Å. The in-plane one sums both directions, from PBEsol's Born charges by perturbation theory, with no dipole correction. These are rough on so few k-points, and what their sum misses zero by is taken off the slab's own heavy atoms. ", "anharmonicity": "“With anharmonicity” is an estimate for stretches of H, which takes each bond as a Morse oscillator whose exponent is from DFT's forces at ±0.06 Å, with one exponent for all of a carbon's H. It's rough for hydrogen-bonded groups."}, "known_errors": ["Against 31 measured bands of groups on semiconductors, r²SCAN+rVV10's wavenumbers (with anharmonicity for stretches of H, and otherwise harmonic) are a median 0.6% off, or 12 cm⁻¹, with 12 too high. 30 are within 6%, and the worst is 7% off. Of 23 differences of 20 cm⁻¹ or more between like bands, 23 have the right sign, and their median error is 30%. That passed our marks, which were a median of 2.5%, nine in ten within 6%, four signs in five, and differences to 50%.", "Intensities weren't checked on surfaces. In 21 measured bands of 8 small gases, r²SCAN+rVV10's are a median 18% off, and lie between 0.7 and 1.6 times the measured ones, which are themselves unsure by 10 to 20%.", "On 10 structures, letting one more shell of atoms move moved the bands above 1200 cm⁻¹ by a median of under 0.1% (at most 0.9%), and moved or split the lower ones by a median 0.7% (at most 7.4%). The former's intensities of over 10 km/mol changed by a median of under 1% (at most 87%).", "On 10 structures, a cutoff of 800 eV with finer grids (or on a metal a finer k-mesh and semicore shells) moved the bands above 1200 cm⁻¹ by a median 0.4% (at most 0.9%), and moved or split the lower ones by a median 0.2% (at most 2.1%). The former's intensities of over 10 km/mol changed by a median 3% (at most 25%).", "Wavenumbers are unscaled, and are for this one structure at rest, with its periodic images moving in phase. Overtones, Fermi resonances, line widths, temperature, other conformers and sites, and coupling to groups that are held are all left out."], "before_the_step": {"moving_atoms": "SiH", "modes_given": "3 of 6", "bands": [{"assignment": "Si–H stretch of SiH on three Si", "at": "Si49", "modes": 1, "harmonic_per_cm": {"r²SCAN+rVV10": 2143, "rev-vdW-DF2": 2070, "PBEsol": 2086}, "with_anharmonicity_per_cm": 2062, "harmonic_with_D_per_cm": 1541, "in_plane_intensity_km_per_mol": {"PBEsol": 0.0}, "bond_Å": {"r²SCAN+rVV10": 1.495, "rev-vdW-DF2": 1.508, "PBEsol": 1.509}, "force_constant_eV_per_Å2": 15.8}, {"assignment": "bend of SiH on three Si", "at": "Si49", "modes": 2, "harmonic_per_cm": {"r²SCAN+rVV10": 629, "rev-vdW-DF2": 603, "PBEsol": 592}, "harmonic_with_D_per_cm": 469, "normal_intensity_km_per_mol": {"r²SCAN+rVV10": 0.0, "rev-vdW-DF2": 0.0, "PBEsol": 0.0}}], "agreement": "rev-vdW-DF2's wavenumbers lie a mean 3.8% below r²SCAN+rVV10's. PBEsol's wavenumbers lie a mean 4.3% below r²SCAN+rVV10's.", "positions_Å": "Si49 7.69 4.44 13.27; H67 7.69 4.44 14.77"}, "after_the_step": {"moving_atoms": "HfSiCl₃", "modes_given": "3 of 15", "bands": [{"assignment": "antisymmetric Hf–Cl stretch of Cl on Hf", "at": "Cl75 Cl76 Cl77", "modes": 2, "harmonic_per_cm": {"r²SCAN+rVV10": 398, "rev-vdW-DF2": 388, "PBEsol": 396}, "normal_intensity_km_per_mol": {"r²SCAN+rVV10": 0.0, "rev-vdW-DF2": 0.0, "PBEsol": 0.0}, "bond_Å": {"r²SCAN+rVV10": 2.298, "rev-vdW-DF2": 2.307, "PBEsol": 2.292}, "force_constant_eV_per_Å2": 16.4}, {"assignment": "symmetric Hf–Cl stretch of Cl on Hf", "at": "Cl75 Cl76 Cl77", "modes": 1, "harmonic_per_cm": {"r²SCAN+rVV10": 387, "rev-vdW-DF2": 375, "PBEsol": 382}, "in_plane_intensity_km_per_mol": {"PBEsol": 0.0}, "bond_Å": {"r²SCAN+rVV10": 2.298, "rev-vdW-DF2": 2.307, "PBEsol": 2.292}, "force_constant_eV_per_Å2": 16.4}], "agreement": "rev-vdW-DF2's wavenumbers lie a mean 2.8% below r²SCAN+rVV10's. PBEsol's wavenumbers lie a mean 0.9% below r²SCAN+rVV10's.", "positions_Å": "Si49 7.69 4.44 13.36; Hf73 7.69 4.44 16.05; Cl75 7.68 6.64 16.72; Cl76 5.80 3.33 16.73; Cl77 9.60 3.35 16.73"}, "difference_spectrum": {"about": "r²SCAN+rVV10's harmonic spectrum of the moving groups alone, after the step less before, for a field along the normal, with Gaussian lines 20 cm⁻¹ wide at half height. These are its largest peaks above 950 cm⁻¹ that come from the bands given, each as the km/mol of one line of the same height. A band that only shifts makes a loss beside a gain, though one of the two can be too low or too weak to be listed. Gases aren't included. Nor are any groups that were held, whose intensities can change by as much or more, as an adsorbate screens or turns them.", "peaks": [{"per_cm": 2143, "mostly": "Si–H stretch of SiH on three Si"}], "held_groups": "By PBEsol's forces in fields of ±0.1 V/Å, and with each bond as a local mode, the held bonds' stretches' summed normal intensity goes from 91 to 46 km/mol for 8 Si–H."}, "run_times": ["r²SCAN+rVV10 relaxation in VASP, after a rough warm-up in PBEsol, 2 runs (72 to 75 atoms): 293 to 362 s each on 32 vCPUs (Intel Xeon).", "r²SCAN+rVV10 force constants and dipole derivatives by finite differences in VASP, after a rough warm-up in PBEsol, 3 runs (72 to 75 atoms): 1,201 to 4,606 s each on 32 vCPUs (AMD EPYC, Intel Xeon).", "r²SCAN+rVV10 forces in two fields along the normal in VASP, after a rough warm-up in PBEsol, 2 runs (72 to 75 atoms): 453 to 697 s each on 32 vCPUs (AMD EPYC).", "rev-vdW-DF2 relaxation in VASP, after a rough warm-up in PBEsol, 2 runs (72 to 75 atoms): 355 to 958 s each on 16 vCPUs (AMD EPYC, Intel Xeon).", "rev-vdW-DF2 force constants and dipole derivatives by finite differences in VASP, after a rough warm-up in PBEsol, 2 runs (72 to 75 atoms): 1,198 to 4,584 s each on 16 vCPUs (AMD EPYC).", "rev-vdW-DF2 forces in two fields along the normal in VASP, after a rough warm-up in PBEsol, 2 runs (72 to 75 atoms): 496 to 617 s each on 16 vCPUs (AMD EPYC).", "PBEsol relaxation in VASP, after a rough warm-up in PBEsol, 2 runs (72 to 75 atoms): 178 to 319 s each on 16 vCPUs (AMD EPYC).", "PBEsol force constants and dipole derivatives by finite differences in VASP, after a rough warm-up in PBEsol, 2 runs (72 to 75 atoms): 940 to 3,203 s each on 16 vCPUs (AMD EPYC).", "PBEsol Born charges by perturbation theory in VASP, after a rough warm-up in PBEsol, 2 runs (72 to 75 atoms): 1,040 to 1,255 s each on 16 vCPUs (Intel Xeon).", "PBEsol forces in two fields along the normal in VASP, after a rough warm-up in PBEsol, 2 runs (72 to 75 atoms): 245 to 358 s each on 16 vCPUs (AMD EPYC)."]}